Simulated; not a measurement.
{"formula": "Sc3Cu2Ga7", "space_group": "R-3m", "property": "electric field gradients and quadrupole couplings", "method": {"name": "r²SCAN", "program": "dft", "known_error": "In our tests on 74 crystals, 83 quadrupole couplings of various elements lay typically 10% from the measured ones, and within 25% four times in five, though small ones can be far off."}, "notes": ["The gradients are for atoms at rest. Vzz is the tensor's principal value of largest size. A coupling is the size of eQVzz/h, for the isotope's tabulated quadrupole moment Q (Stone, IAEA, INDC(NDS)-0833, 2021). A site's number counts its element's sites in the structure's order."], "caution": "Some of these results are doubtful; see the notes after them.", "values": {"sites": {"Sc1": {"Vzz_1e21_V_per_m2": 0.45, "asymmetry": 0.0, "isotope": "45Sc", "quadrupole_coupling_size_MHz": 2.39, "highest_NQR_line_MHz": 0.511}, "Sc2": {"Vzz_1e21_V_per_m2": 0.5, "asymmetry": 0.0, "isotope": "45Sc", "quadrupole_coupling_size_MHz": 2.67, "highest_NQR_line_MHz": 0.571}, "Cu": {"Vzz_1e21_V_per_m2": 0.04, "asymmetry": 0.0, "Vzz_axis": "along c", "isotope": "63Cu", "quadrupole_coupling_size_MHz": 0.23, "highest_NQR_line_MHz": 0.115}, "Ga1": {"Vzz_1e21_V_per_m2": 3.42, "asymmetry": 0.0, "isotope": "69Ga", "quadrupole_coupling_size_MHz": 14.1, "highest_NQR_line_MHz": 7.07}, "Ga2": {"Vzz_1e21_V_per_m2": 3.42, "asymmetry": 0.73, "isotope": "69Ga", "quadrupole_coupling_size_MHz": 14.2, "highest_NQR_line_MHz": 7.68}}}, "structure": {"cell": {"a": 5.254, "c": 24.443}, "sites": [["Sc", "3a", 0, 0, 0], ["Sc", "6c", 0, 0, 0.1427], ["Cu", "6c", 0, 0, 0.3362], ["Ga", "3b", 0, 0, 0.5], ["Ga", "18h", 0.162, 0.838, 0.2521]], "relaxed_in": "r²SCAN", "starting_structure": "a calculated one from the Alexandria database"}, "ground_state": {"method": "r²SCAN", "program": "dft", "energy_above_hull_meV_per_atom": 69, "magnetic_order": "none"}, "notes_on_the_results": {"notes": ["At Cu, a coarser mesh of k-points changes the gradient by 17%.", "By Löwdin's projections, Cu's d orbitals hold 9.71 electrons, and dxy + dx²−y² − (dxz + dyz)/2 − dz² is +0.05, with z along the axis of Vzz. These counts move charge from anions to cations, so they compare only between sites with like neighbours, and to about 0.03 electron. A positive imbalance makes Vzz more positive, but uneven p orbitals, which aren't counted, often outweigh it.", "At Sc1, Sc2, Ga1 and Ga2, a coarser mesh of k-points may change the gradient by up to a quarter, or by 0.04 × 10²¹ V/m² where it is small."]}, "run_times": {"this_property": ["r²SCAN single point with electric field gradients (12 atoms, 1,323 k-points): 21 s on 16 vCPUs (Intel Xeon).", "r²SCAN single point with electric field gradients (12 atoms, 500 k-points): 57 s on 4 vCPUs (Intel Xeon).", "r²SCAN single point (12 atoms, 500 k-points): 67 s on 4 vCPUs (Intel Xeon).", "Together these used 14 vCPU-minutes."]}}